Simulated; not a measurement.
{"material": "amorphous Mg₀.₈Si₀.₂O₀.₈₇N₀.₂₂ on GaN", "family": "amorphous insulators on GaN and silicon carbide", "design": {"channel": "GaN", "host": "Mg", "guest": "Si", "share": 0.2, "nitrogen": 0.2}, "what": "one periodic stack of amorphous Mg₀.₈Si₀.₂O₀.₈₇N₀.₂₂ and GaN(0001), with two interfaces", "formula": "Ga120Mg53H18N136O64Si13", "method": "Quenched from the melt with the learned potential PET-MAD, and partly relaxed in r²SCAN with the channel's inner planes held. The barriers use this stack's line-up, HSE06 edges for the channel, and dielectric-dependent PBE0 edges for the vibrating glass. The channel is two mirrored halves, whose backs are capped with hydrogen and face each other across a gap.", "check_against_measurements": {"summary": "Barriers for holes were compared with 18 photoemission values from three groups, mostly of simple oxides on GaN. A change of insulator within one group's values was 0.63 eV off, against 1.03 eV for predicting no change, but among the metal oxides alone it was hardly better than predicting no change. Barriers for electrons failed the same check (1.6 eV off, no better than no change), and oxynitrides, the interface's own dipole and the other properties are unchecked.", "properties": {"barrier for holes": {"bar": "missed, with an error in a change of 0.63 eV, where 0.5 was allowed and predicting no change gives 1.03", "least_change_taken_as_resolved": "0.65 eV"}}, "failed": {"barrier for electrons": "an error in a change of 1.63 eV, against a bar of 0.50 and 1.60 for predicting no change"}}, "known_limit": "Against 12 measured cases on GaN and SiC, ten of this method's conduction edges were within about 0.8 eV, as often high as low. MgO's was about 3 eV too low, and that of an oxide of Al and Ti 1.5 eV too high. So a change in the barrier for electrons between insulators was no better than predicting none.", "caveats": ["By our own rule, a cell is partly crystallised if its cations' strongest Bragg peak is over half a perfect crystal's. Glassy ones have 0.15 to 0.4 of it, and some lie between.", "The hybrid's gaps of these glasses can miss those of real films by about 2 eV either way. Silica's is 9.9 eV against a measured 8.9 (Afanas'ev and Stesmans, 2000), and MgO's barriers on GaN are 2.3 eV for holes and 0.1 for electrons, against a measured 1.2 and 2.8 (Supardan and colleagues, 2019)."], "why_null": "On GaN, this method put the conduction edge about 3 eV too low for MgO, and 1.5 eV too high for an oxide of Al and Ti, so it gives no barrier for electrons for insulators like those.", "against_photoemission": "This very pair wasn't compared. In the check's MgO on GaN, the insulator's conduction edge over the channel's valence edge is 2.91 eV below one group's measured value, and the barrier for holes is 1.12 eV above one group's measured value. Nitrogen moves the valence edge, and this design may miss by another amount.", "quench_ps": 13.8, "partly_crystallised": false, "strongest_bragg_peak_of_the_cations": 0.247, "barriers_ev": {"electrons": null, "holes": 0.292}, "r2scan_gap_at_one_k_point_ev": 1.322, "largest_force_left_ev_angstrom": 0.084, "structure_from_learned_potential": {"lattice_angstrom": [[9.567, 5.524, 0.0], [-9.567, 5.524, 0.0], [0.0, 0.0, 46.6]], "sites_fractional": [["Ga", 0.0059, 0.5055, 0.6032], ["Ga", 0.167, 0.838, 0.6026], ["Ga", 0.9994, 0.0006, 0.5989], ["Ga", 0.1678, 0.3334, 0.6034], ["Ga", 0.3333, 0.6706, 0.599], ["Ga", 0.3315, 0.1661, 0.6011], ["Ga", 0.5019, 0.4976, 0.601], ["Ga", 0.667, 0.834, 0.598], ["Ga", 0.5009, 0.001, 0.6025], ["Ga", 0.6687, 0.3352, 0.6035], ["Ga", 0.8299, 0.6633, 0.5999], ["Ga", 0.8333, 0.1653, 0.6007], ["N", 0.1662, 0.6694, 0.5874], ["N", 0.334, 0.0002, 0.5879], ["N", 0.1653, 0.168, 0.5879], ["N", 0.3347, 0.5009, 0.5892], ["N", 0.5003, 0.8357, 0.5873], ["N", 0.5007, 0.3321, 0.5877], ["N", 0.665, 0.6651, 0.587], ["N", 0.8353, 0.0026, 0.5861], ["N", 0.6684, 0.1688, 0.5888], ["N", 0.8375, 0.4996, 0.5887], ["N", 0.997, 0.8327, 0.5881], ["N", 0.0014, 0.3357, 0.5899], ["Ga", 0.1657, 0.6669, 0.5459], ["Ga", 0.3335, 0.9997, 0.5464], ["Ga", 0.1672, 0.1675, 0.5459], ["Ga", 0.3336, 0.4996, 0.5464], ["Ga", 0.4997, 0.8344, 0.5455], ["Ga", 0.5004, 0.3328, 0.5462], ["Ga", 0.6663, 0.6659, 0.5454], ["Ga", 0.834, 0.001, 0.5449], ["Ga", 0.6665, 0.1671, 0.5466], ["Ga", 0.8339, 0.499, 0.5465], ["Ga", 0.0002, 0.833, 0.5459], ["Ga", 0.0006, 0.3342, 0.5469], ["N", 0.0, 0.5, 0.5326], ["N", 0.1667, 0.8333, 0.5326], ["N", 0.0, 0.0, 0.5326], ["N", 0.1667, 0.3333, 0.5326], ["N", 0.3333, 0.6667, 0.5326], ["N", 0.3333, 0.1667, 0.5326], ["N", 0.5, 0.5, 0.5326], ["N", 0.6667, 0.8333, 0.5326], ["N", 0.5, 0.0, 0.5326], ["N", 0.6667, 0.3333, 0.5326], ["N", 0.8333, 0.6667, 0.5326], ["N", 0.8333, 0.1667, 0.5326], ["Ga", 0.0, 0.5, 0.4906], ["Ga", 0.1667, 0.8333, 0.4906], ["Ga", 0.0, 0.0, 0.4906], ["Ga", 0.1667, 0.3333, 0.4906], ["Ga", 0.3333, 0.6667, 0.4906], ["Ga", 0.3333, 0.1667, 0.4906], ["Ga", 0.5, 0.5, 0.4906], ["Ga", 0.6667, 0.8333, 0.4906], ["Ga", 0.5, 0.0, 0.4906], ["Ga", 0.6667, 0.3333, 0.4906], ["Ga", 0.8333, 0.6667, 0.4906], ["Ga", 0.8333, 0.1667, 0.4906], ["N", 0.1667, 0.6667, 0.4769], ["N", 0.3333, 1.0, 0.4769], ["N", 0.1667, 0.1667, 0.4769], ["N", 0.3333, 0.5, 0.4769], ["N", 0.5, 0.8333, 0.4769], ["N", 0.5, 0.3333, 0.4769], ["N", 0.6667, 0.6667, 0.4769], ["N", 0.8333, 1.0, 0.4769], ["N", 0.6667, 0.1667, 0.4769], ["N", 0.8333, 0.5, 0.4769], ["N", 0.0, 0.8333, 0.4769], ["N", 1.0, 0.3333, 0.4769], ["Ga", 0.1667, 0.6667, 0.4349], ["Ga", 0.3333, 1.0, 0.4349], ["Ga", 0.1667, 0.1667, 0.4349], ["Ga", 0.3333, 0.5, 0.4349], ["Ga", 0.5, 0.8333, 0.4349], ["Ga", 0.5, 0.3333, 0.4349], ["Ga", 0.6667, 0.6667, 0.4349], ["Ga", 0.8333, 1.0, 0.4349], ["Ga", 0.6667, 0.1667, 0.4349], ["Ga", 0.8333, 0.5, 0.4349], ["Ga", 0.0, 0.8333, 0.4349], ["Ga", 1.0, 0.3333, 0.4349], ["N", 0.0, 0.5, 0.4212], ["N", 0.1667, 0.8333, 0.4212], ["N", 0.0, 0.0, 0.4212], ["N", 0.1667, 0.3333, 0.4212], ["N", 0.3333, 0.6667, 0.4212], ["N", 0.3333, 0.1667, 0.4212], ["N", 0.5, 0.5, 0.4212], ["N", 0.6667, 0.8333, 0.4212], ["N", 0.5, 0.0, 0.4212], ["N", 0.6667, 0.3333, 0.4212], ["N", 0.8333, 0.6667, 0.4212], ["N", 0.8333, 0.1667, 0.4212], ["Ga", 0.0, 0.5, 0.3792], ["Ga", 0.1667, 0.8333, 0.3792], ["Ga", 0.0, 0.0, 0.3792], ["Ga", 0.1667, 0.3333, 0.3792], ["Ga", 0.3333, 0.6667, 0.3792], ["Ga", 0.3333, 0.1667, 0.3792], ["Ga", 0.5, 0.5, 0.3792], ["Ga", 0.6667, 0.8333, 0.3792], ["Ga", 0.5, 0.0, 0.3792], ["Ga", 0.6667, 0.3333, 0.3792], ["Ga", 0.8333, 0.6667, 0.3792], ["Ga", 0.8333, 0.1667, 0.3792], ["N", 0.1667, 0.6667, 0.3654], ["N", 0.3333, 1.0, 0.3654], ["N", 0.1667, 0.1667, 0.3654], ["N", 0.3333, 0.5, 0.3654], ["N", 0.5, 0.8333, 0.3654], ["N", 0.5, 0.3333, 0.3654], ["N", 0.6667, 0.6667, 0.3654], ["N", 0.8333, 1.0, 0.3654], ["N", 0.6667, 0.1667, 0.3654], ["N", 0.8333, 0.5, 0.3654], ["N", 0.0, 0.8333, 0.3654], ["N", 1.0, 0.3333, 0.3654], ["H", 0.3333, 1.0, 0.3435], ["H", 0.1667, 0.1667, 0.3435], ["H", 0.3333, 0.5, 0.3435], ["H", 0.5, 0.8333, 0.3435], ["H", 0.6667, 0.6667, 0.3435], ["H", 0.6667, 0.1667, 0.3435], ["H", 0.8333, 0.5, 0.3435], ["H", 0.0, 0.8333, 0.3435], ["H", 1.0, 0.3333, 0.3435], ["Ga", 0.998, 0.4975, 0.9994], ["Ga", 0.1714, 0.833, 0.0022], ["Ga", 0.0042, 0.0009, 0.001], ["Ga", 0.1651, 0.3318, 0.0005], ["Ga", 0.3308, 0.6635, 0.0002], ["Ga", 0.3349, 0.1654, 0.0014], ["Ga", 0.5027, 0.4995, 0.9958], ["Ga", 0.6653, 0.8326, 0.9992], ["Ga", 0.5018, 0.9992, 0.9977], ["Ga", 0.6677, 0.3327, 0.0012], ["Ga", 0.8345, 0.67, 0.0004], ["Ga", 0.8344, 0.1652, 0.0001], ["N", 0.1665, 0.6642, 0.0146], ["N", 0.3366, 0.0005, 0.0145], ["N", 0.1685, 0.167, 0.0142], ["N", 0.3354, 0.4979, 0.0128], ["N", 0.4995, 0.831, 0.0133], ["N", 0.5005, 0.3344, 0.0134], ["N", 0.6657, 0.6665, 0.0128], ["N", 0.8337, 0.9973, 0.0131], ["N", 0.6685, 0.1657, 0.0138], ["N", 0.8321, 0.5024, 0.0141], ["N", 0.0023, 0.8336, 0.0141], ["N", 0.9993, 0.3306, 0.0143], ["Ga", 0.1667, 0.6658, 0.056], ["Ga", 0.3346, 0.0003, 0.056], ["Ga", 0.1671, 0.1671, 0.056], ["Ga", 0.3344, 0.4999, 0.055], ["Ga", 0.5, 0.8333, 0.0552], ["Ga", 0.5004, 0.3345, 0.0554], ["Ga", 0.6659, 0.6662, 0.0551], ["Ga", 0.8329, 0.9995, 0.0555], ["Ga", 0.6667, 0.1662, 0.0555], ["Ga", 0.8335, 0.5004, 0.0557], ["Ga", 0.0001, 0.8331, 0.056], ["Ga", 0.9999, 0.3331, 0.0558], ["N", 0.0, 0.5, 0.0695], ["N", 0.1667, 0.8333, 0.0695], ["N", 0.0, 0.0, 0.0695], ["N", 0.1667, 0.3333, 0.0695], ["N", 0.3333, 0.6667, 0.0695], ["N", 0.3333, 0.1667, 0.0695], ["N", 0.5, 0.5, 0.0695], ["N", 0.6667, 0.8333, 0.0695], ["N", 0.5, 0.0, 0.0695], ["N", 0.6667, 0.3333, 0.0695], ["N", 0.8333, 0.6667, 0.0695], ["N", 0.8333, 0.1667, 0.0695], ["Ga", 0.0, 0.5, 0.1115], ["Ga", 0.1667, 0.8333, 0.1115], ["Ga", 0.0, 0.0, 0.1115], ["Ga", 0.1667, 0.3333, 0.1115], ["Ga", 0.3333, 0.6667, 0.1115], ["Ga", 0.3333, 0.1667, 0.1115], ["Ga", 0.5, 0.5, 0.1115], ["Ga", 0.6667, 0.8333, 0.1115], ["Ga", 0.5, 0.0, 0.1115], ["Ga", 0.6667, 0.3333, 0.1115], ["Ga", 0.8333, 0.6667, 0.1115], ["Ga", 0.8333, 0.1667, 0.1115], ["N", 0.1667, 0.6667, 0.1252], ["N", 0.3333, 1.0, 0.1252], ["N", 0.1667, 0.1667, 0.1252], ["N", 0.3333, 0.5, 0.1252], ["N", 0.5, 0.8333, 0.1252], ["N", 0.5, 0.3333, 0.1252], ["N", 0.6667, 0.6667, 0.1252], ["N", 0.8333, 1.0, 0.1252], ["N", 0.6667, 0.1667, 0.1252], ["N", 0.8333, 0.5, 0.1252], ["N", 0.0, 0.8333, 0.1252], ["N", 1.0, 0.3333, 0.1252], ["Ga", 0.1667, 0.6667, 0.1672], ["Ga", 0.3333, 1.0, 0.1672], ["Ga", 0.1667, 0.1667, 0.1672], ["Ga", 0.3333, 0.5, 0.1672], ["Ga", 0.5, 0.8333, 0.1672], ["Ga", 0.5, 0.3333, 0.1672], ["Ga", 0.6667, 0.6667, 0.1672], ["Ga", 0.8333, 1.0, 0.1672], ["Ga", 0.6667, 0.1667, 0.1672], ["Ga", 0.8333, 0.5, 0.1672], ["Ga", 0.0, 0.8333, 0.1672], ["Ga", 1.0, 0.3333, 0.1672], ["N", 0.0, 0.5, 0.1809], ["N", 0.1667, 0.8333, 0.1809], ["N", 0.0, 0.0, 0.1809], ["N", 0.1667, 0.3333, 0.1809], ["N", 0.3333, 0.6667, 0.1809], ["N", 0.3333, 0.1667, 0.1809], ["N", 0.5, 0.5, 0.1809], ["N", 0.6667, 0.8333, 0.1809], ["N", 0.5, 0.0, 0.1809], ["N", 0.6667, 0.3333, 0.1809], ["N", 0.8333, 0.6667, 0.1809], ["N", 0.8333, 0.1667, 0.1809], ["Ga", 0.0, 0.5, 0.2229], ["Ga", 0.1667, 0.8333, 0.2229], ["Ga", 0.0, 0.0, 0.2229], ["Ga", 0.1667, 0.3333, 0.2229], ["Ga", 0.3333, 0.6667, 0.2229], ["Ga", 0.3333, 0.1667, 0.2229], ["Ga", 0.5, 0.5, 0.2229], ["Ga", 0.6667, 0.8333, 0.2229], ["Ga", 0.5, 0.0, 0.2229], ["Ga", 0.6667, 0.3333, 0.2229], ["Ga", 0.8333, 0.6667, 0.2229], ["Ga", 0.8333, 0.1667, 0.2229], ["N", 0.1667, 0.6667, 0.2367], ["N", 0.3333, 1.0, 0.2367], ["N", 0.1667, 0.1667, 0.2367], ["N", 0.3333, 0.5, 0.2367], ["N", 0.5, 0.8333, 0.2367], ["N", 0.5, 0.3333, 0.2367], ["N", 0.6667, 0.6667, 0.2367], ["N", 0.8333, 1.0, 0.2367], ["N", 0.6667, 0.1667, 0.2367], ["N", 0.8333, 0.5, 0.2367], ["N", 0.0, 0.8333, 0.2367], ["N", 1.0, 0.3333, 0.2367], ["H", 0.3333, 1.0, 0.2586], ["H", 0.1667, 0.1667, 0.2586], ["H", 0.3333, 0.5, 0.2586], ["H", 0.5, 0.8333, 0.2586], ["H", 0.6667, 0.6667, 0.2586], ["H", 0.6667, 0.1667, 0.2586], ["H", 0.8333, 0.5, 0.2586], ["H", 0.0, 0.8333, 0.2586], ["H", 1.0, 0.3333, 0.2586], ["Si", 0.6516, 0.8463, 0.699], ["O", 0.9338, 0.2144, 0.8561], ["O", 0.3334, 0.325, 0.9042], ["O", 0.6898, 0.8627, 0.6365], ["N", 0.586, 0.6431, 0.7727], ["Mg", 0.4937, 0.8021, 0.8793], ["Si", 0.7129, 0.3014, 0.7622], ["O", 0.406, 0.7859, 0.8403], ["N", 0.0657, 0.5086, 0.82], ["O", 0.555, 0.1724, 0.6925], ["O", 0.2438, 0.462, 0.6924], ["Mg", 0.1718, 0.1628, 0.6609], ["N", 0.1679, 0.084, 0.8494], ["Mg", 0.9696, 0.0307, 0.787], ["O", 0.1836, 0.9611, 0.9029], ["O", 0.5089, 0.8473, 0.7774], ["Mg", 0.3346, 0.8305, 0.944], ["N", 0.1446, 0.8147, 0.6423], ["O", 0.7682, 0.409, 0.7329], ["Mg", 0.8017, 0.0368, 0.8757], ["O", 0.4528, 0.6323, 0.902], ["O", 0.4544, 0.368, 0.7304], ["N", 0.5939, 0.9585, 0.7027], ["Mg", 0.2739, 0.4559, 0.8888], ["Mg", 0.1507, 0.489, 0.9435], ["N", 0.5826, 0.1333, 0.7498], ["Mg", 0.3987, 0.9621, 0.772], ["O", 0.8147, 0.9416, 0.6845], ["O", 0.16, 0.3239, 0.9599], ["O", 0.3232, 0.6585, 0.9594], ["O", 0.2897, 0.4398, 0.8475], ["O", 0.6675, 0.8363, 0.9574], ["Mg", 0.2153, 0.3634, 0.785], ["Mg", 0.3464, 0.1842, 0.8806], ["O", 0.3244, 0.684, 0.6396], ["Mg", 0.8548, 0.6165, 0.72], ["Mg", 0.2621, 0.7393, 0.7286], ["Mg", 0.0401, 0.8781, 0.836], ["Si", 0.6321, 0.1578, 0.8913], ["O", 0.3669, 0.3365, 0.7969], ["Si", 0.767, 0.7865, 0.8422], ["Mg", 0.5946, 0.3442, 0.7116], ["Mg", 0.4609, 0.8468, 0.6665], ["O", 0.9794, 0.6965, 0.8106], ["O", 0.8365, 0.1587, 0.9592], ["O", 0.2489, 0.7463, 0.6849], ["O", 0.1657, 0.0797, 0.6984], ["O", 0.994, 0.7882, 0.6987], ["Mg", 0.4673, 0.4613, 0.8313], ["Mg", 0.1754, 0.9942, 0.9454], ["O", 0.6804, 0.6152, 0.8338], ["Mg", 0.5141, 0.5683, 0.7174], ["Si", 0.2269, 0.4886, 0.7273], ["Si", 0.7394, 0.7688, 0.7575], ["Mg", 0.8443, 0.8609, 0.9428], ["Mg", 0.9627, 0.7986, 0.6581], ["N", 0.6627, 0.3466, 0.644], ["O", 0.511, 0.0129, 0.6419], ["O", 0.1809, 0.3342, 0.6429], ["Mg", 0.8684, 0.6424, 0.8855], ["Si", 0.4505, 0.6789, 0.7694], ["O", 0.9076, 0.0138, 0.9098], ["N", 0.5094, 0.5011, 0.9545], ["O", 0.9008, 0.2935, 0.6907], ["O", 0.6896, 0.7593, 0.7223], ["Mg", 0.376, 0.5408, 0.6601], ["O", 0.6907, 0.5087, 0.9013], ["Mg", 0.1146, 0.2379, 0.8424], ["Mg", 0.5152, 0.4978, 0.9068], ["Si", 0.1811, 0.6912, 0.6532], ["Mg", 0.6914, 0.5054, 0.9452], ["Mg", 0.9016, 0.26, 0.8141], ["Mg", 0.3282, 0.1749, 0.8206], ["Mg", 0.9914, 0.9384, 0.7225], ["Mg", 0.006, 0.6694, 0.9489], ["O", 0.6734, 0.5206, 0.6892], ["O", 0.4982, 0.1665, 0.903], ["O", 0.3549, 0.953, 0.7213], ["Mg", 0.6676, 0.3938, 0.8653], ["O", 0.3968, 0.0453, 0.8095], ["O", 0.843, 0.6881, 0.9588], ["N", 0.3863, 0.6364, 0.7352], ["N", 0.8589, 0.7179, 0.7567], ["Si", 0.0178, 0.6131, 0.8362], ["O", 0.0565, 0.5305, 0.6441], ["Mg", 0.9279, 0.3618, 0.7287], ["O", 0.3147, 0.5774, 0.7901], ["O", 0.3307, 0.163, 0.9606], ["O", 0.5221, 0.5002, 0.6417], ["O", 0.9764, 0.9915, 0.6411], ["N", 0.9901, 0.4947, 0.96], ["O", 0.0162, 0.0068, 0.9606], ["N", 0.1317, 0.7694, 0.8557], ["Mg", 0.5952, 0.1936, 0.8181], ["Mg", 0.3269, 0.3259, 0.9461], ["Mg", 0.8298, 0.3249, 0.9457], ["O", 0.8026, 0.9405, 0.761], ["O", 0.8902, 0.8077, 0.8667], ["O", 0.0474, 0.2172, 0.8018], ["Mg", 0.6669, 0.0032, 0.9416], ["Si", 0.526, 0.0516, 0.7175], ["O", 0.6667, 0.3315, 0.9607], ["Mg", 0.7358, 0.2098, 0.6686], ["O", 0.6278, 0.0086, 0.8977], ["Mg", 0.1317, 0.5898, 0.779], ["N", 0.6767, 0.8582, 0.8536], ["O", 0.1011, 0.4173, 0.9048], ["Mg", 0.0668, 0.3828, 0.6691], ["O", 0.8463, 0.2727, 0.7662], ["Si", 0.8279, 0.9876, 0.6508], ["O", 0.4806, 0.3061, 0.8486], ["Si", 0.1702, 0.8071, 0.8919], ["O", 0.7001, 0.0953, 0.8079], ["O", 0.6544, 0.2052, 0.8581], ["Si", 0.6655, 0.4979, 0.6544], ["O", 0.1043, 0.0175, 0.7589], ["O", 0.8013, 0.6407, 0.6402], ["N", 0.6672, 0.3729, 0.7888], ["Mg", 0.0563, 0.8203, 0.7723], ["Mg", 0.2475, 0.2011, 0.7339], ["Mg", 0.202, 0.9126, 0.692], ["N", 0.5012, 0.9992, 0.9579], ["Mg", 0.7031, 0.0477, 0.7678], ["O", 0.1914, 0.3404, 0.7431], ["Mg", 0.9985, 0.1628, 0.9407], ["O", 0.0286, 0.695, 0.9086], ["O", 0.882, 0.5132, 0.8579], ["O", 0.3122, 0.8099, 0.9014], ["O", 0.779, 0.2773, 0.9059], ["O", 0.8382, 0.1363, 0.6415], ["Mg", 0.0387, 0.9934, 0.8848], ["Mg", 0.7806, 0.5973, 0.7971], ["Mg", 0.4987, 0.168, 0.9454], ["Mg", 0.4789, 0.1638, 0.6544], ["Mg", 0.5187, 0.4158, 0.7707], ["Mg", 0.9456, 0.3675, 0.8794], ["O", 0.3162, 0.155, 0.6401], ["O", 0.532, 0.7129, 0.6805], ["O", 0.1733, 0.8342, 0.9618], ["O", 0.8767, 0.8709, 0.8148], ["Mg", 0.2712, 0.5901, 0.8309], ["N", 0.1059, 0.5339, 0.7356], ["Mg", 0.3144, 0.8888, 0.8356], ["Mg", 0.4915, 0.6687, 0.9441], ["Mg", 0.5878, 0.8997, 0.8204], ["O", 0.2142, 0.7907, 0.7682]]}, "structure_after_r2scan": {"lattice_angstrom": [[9.567, 5.524, 0.0], [-9.567, 5.524, 0.0], [0.0, 0.0, 46.6]], "sites_fractional": [["Ga", 0.004, 0.5029, 0.6036], ["Ga", 0.1657, 0.8357, 0.6032], ["Ga", 0.9988, 0.9984, 0.5994], ["Ga", 0.166, 0.3308, 0.6039], ["Ga", 0.3321, 0.6689, 0.5992], ["Ga", 0.3309, 0.1648, 0.6019], ["Ga", 0.5001, 0.4961, 0.6014], ["Ga", 0.6659, 0.8309, 0.5981], ["Ga", 0.5005, 0.9995, 0.6033], ["Ga", 0.6675, 0.3354, 0.6044], ["Ga", 0.8286, 0.6617, 0.6006], ["Ga", 0.8313, 0.1627, 0.6018], ["N", 0.1648, 0.6671, 0.5876], ["N", 0.3334, 0.9986, 0.5884], ["N", 0.1645, 0.1659, 0.5882], ["N", 0.3328, 0.4991, 0.5893], ["N", 0.4997, 0.8344, 0.5876], ["N", 0.4987, 0.3309, 0.5878], ["N", 0.6639, 0.6626, 0.5869], ["N", 0.8346, 0.0011, 0.5865], ["N", 0.6677, 0.168, 0.5894], ["N", 0.837, 0.4989, 0.5889], ["N", 0.9961, 0.8307, 0.5882], ["N", 0.9993, 0.3331, 0.5902], ["Ga", 0.1655, 0.6668, 0.5462], ["Ga", 0.3335, 0.9997, 0.5468], ["Ga", 0.1672, 0.1673, 0.5463], ["Ga", 0.3334, 0.4993, 0.5466], ["Ga", 0.4996, 0.8345, 0.5458], ["Ga", 0.5001, 0.3326, 0.5465], ["Ga", 0.6662, 0.6655, 0.5455], ["Ga", 0.8341, 0.0011, 0.5452], ["Ga", 0.6665, 0.1672, 0.5471], ["Ga", 0.8339, 0.499, 0.5468], ["Ga", 0.9999, 0.8327, 0.5462], ["Ga", 0.0001, 0.3338, 0.5472], ["N", 0.0, 0.5, 0.5326], ["N", 0.1667, 0.8333, 0.5326], ["N", 0.0, 0.0, 0.5326], ["N", 0.1667, 0.3333, 0.5326], ["N", 0.3333, 0.6667, 0.5326], ["N", 0.3333, 0.1667, 0.5326], ["N", 0.5, 0.5, 0.5326], ["N", 0.6667, 0.8333, 0.5326], ["N", 0.5, 0.0, 0.5326], ["N", 0.6667, 0.3333, 0.5326], ["N", 0.8333, 0.6667, 0.5326], ["N", 0.8333, 0.1667, 0.5326], ["Ga", 0.0, 0.5, 0.4906], ["Ga", 0.1667, 0.8333, 0.4906], ["Ga", 0.0, 0.0, 0.4906], ["Ga", 0.1667, 0.3333, 0.4906], ["Ga", 0.3333, 0.6667, 0.4906], ["Ga", 0.3333, 0.1667, 0.4906], ["Ga", 0.5, 0.5, 0.4906], ["Ga", 0.6667, 0.8333, 0.4906], ["Ga", 0.5, 0.0, 0.4906], ["Ga", 0.6667, 0.3333, 0.4906], ["Ga", 0.8333, 0.6667, 0.4906], ["Ga", 0.8333, 0.1667, 0.4906], ["N", 0.1667, 0.6667, 0.4769], ["N", 0.3333, 1.0, 0.4769], ["N", 0.1667, 0.1667, 0.4769], ["N", 0.3333, 0.5, 0.4769], ["N", 0.5, 0.8333, 0.4769], ["N", 0.5, 0.3333, 0.4769], ["N", 0.6667, 0.6667, 0.4769], ["N", 0.8333, 1.0, 0.4769], ["N", 0.6667, 0.1667, 0.4769], ["N", 0.8333, 0.5, 0.4769], ["N", 0.0, 0.8333, 0.4769], ["N", 1.0, 0.3333, 0.4769], ["Ga", 0.1667, 0.6667, 0.4349], ["Ga", 0.3333, 1.0, 0.4349], ["Ga", 0.1667, 0.1667, 0.4349], ["Ga", 0.3333, 0.5, 0.4349], ["Ga", 0.5, 0.8333, 0.4349], ["Ga", 0.5, 0.3333, 0.4349], ["Ga", 0.6667, 0.6667, 0.4349], ["Ga", 0.8333, 1.0, 0.4349], ["Ga", 0.6667, 0.1667, 0.4349], ["Ga", 0.8333, 0.5, 0.4349], ["Ga", 0.0, 0.8333, 0.4349], ["Ga", 1.0, 0.3333, 0.4349], ["N", 0.0, 0.5, 0.4212], ["N", 0.1667, 0.8333, 0.4212], ["N", 0.0, 0.0, 0.4212], ["N", 0.1667, 0.3333, 0.4212], ["N", 0.3333, 0.6667, 0.4212], ["N", 0.3333, 0.1667, 0.4212], ["N", 0.5, 0.5, 0.4212], ["N", 0.6667, 0.8333, 0.4212], ["N", 0.5, 0.0, 0.4212], ["N", 0.6667, 0.3333, 0.4212], ["N", 0.8333, 0.6667, 0.4212], ["N", 0.8333, 0.1667, 0.4212], ["Ga", 0.0, 0.5, 0.3792], ["Ga", 0.1667, 0.8333, 0.3792], ["Ga", 0.0, 0.0, 0.3792], ["Ga", 0.1667, 0.3333, 0.3792], ["Ga", 0.3333, 0.6667, 0.3792], ["Ga", 0.3333, 0.1667, 0.3792], ["Ga", 0.5, 0.5, 0.3792], ["Ga", 0.6667, 0.8333, 0.3792], ["Ga", 0.5, 0.0, 0.3792], ["Ga", 0.6667, 0.3333, 0.3792], ["Ga", 0.8333, 0.6667, 0.3792], ["Ga", 0.8333, 0.1667, 0.3792], ["N", 0.1667, 0.6667, 0.3654], ["N", 0.3333, 1.0, 0.3654], ["N", 0.1667, 0.1667, 0.3654], ["N", 0.3333, 0.5, 0.3654], ["N", 0.5, 0.8333, 0.3654], ["N", 0.5, 0.3333, 0.3654], ["N", 0.6667, 0.6667, 0.3654], ["N", 0.8333, 1.0, 0.3654], ["N", 0.6667, 0.1667, 0.3654], ["N", 0.8333, 0.5, 0.3654], ["N", 0.0, 0.8333, 0.3654], ["N", 1.0, 0.3333, 0.3654], ["H", 0.3333, 1.0, 0.3435], ["H", 0.1667, 0.1667, 0.3435], ["H", 0.3333, 0.5, 0.3435], ["H", 0.5, 0.8333, 0.3435], ["H", 0.6667, 0.6667, 0.3435], ["H", 0.6667, 0.1667, 0.3435], ["H", 0.8333, 0.5, 0.3435], ["H", 0.0, 0.8333, 0.3435], ["H", 1.0, 0.3333, 0.3435], ["Ga", 0.9974, 0.4989, 0.0], ["Ga", 0.1714, 0.8348, 0.0023], ["Ga", 0.0045, 0.0042, 0.0003], ["Ga", 0.165, 0.3332, 0.0011], ["Ga", 0.3305, 0.6652, 0.0006], ["Ga", 0.335, 0.166, 0.0018], ["Ga", 0.502, 0.5009, 0.9963], ["Ga", 0.665, 0.8344, 0.999], ["Ga", 0.5028, 0.0009, 0.9977], ["Ga", 0.6674, 0.3345, 0.0013], ["Ga", 0.8342, 0.6721, 0.0003], ["Ga", 0.8353, 0.167, 0.9997], ["N", 0.1666, 0.6663, 0.0148], ["N", 0.337, 0.0015, 0.0146], ["N", 0.1688, 0.1682, 0.0144], ["N", 0.3353, 0.4999, 0.0131], ["N", 0.4998, 0.8323, 0.0134], ["N", 0.5003, 0.3356, 0.0137], ["N", 0.666, 0.6687, 0.0128], ["N", 0.8338, 0.9988, 0.013], ["N", 0.6697, 0.1679, 0.0138], ["N", 0.8314, 0.5044, 0.0143], ["N", 0.0023, 0.8361, 0.0139], ["N", 0.9992, 0.3317, 0.0146], ["Ga", 0.1667, 0.6662, 0.0561], ["Ga", 0.3347, 0.0004, 0.056], ["Ga", 0.1669, 0.167, 0.056], ["Ga", 0.3344, 0.5002, 0.0551], ["Ga", 0.5, 0.8335, 0.0552], ["Ga", 0.5003, 0.3346, 0.0554], ["Ga", 0.6659, 0.6665, 0.055], ["Ga", 0.833, 0.9998, 0.0553], ["Ga", 0.6668, 0.1664, 0.0554], ["Ga", 0.8332, 0.5007, 0.0557], ["Ga", 0.0, 0.8335, 0.0558], ["Ga", 0.9996, 0.333, 0.0558], ["N", 0.0, 0.5, 0.0695], ["N", 0.1667, 0.8333, 0.0695], ["N", 0.0, 0.0, 0.0695], ["N", 0.1667, 0.3333, 0.0695], ["N", 0.3333, 0.6667, 0.0695], ["N", 0.3333, 0.1667, 0.0695], ["N", 0.5, 0.5, 0.0695], ["N", 0.6667, 0.8333, 0.0695], ["N", 0.5, 0.0, 0.0695], ["N", 0.6667, 0.3333, 0.0695], ["N", 0.8333, 0.6667, 0.0695], ["N", 0.8333, 0.1667, 0.0695], ["Ga", 0.0, 0.5, 0.1115], ["Ga", 0.1667, 0.8333, 0.1115], ["Ga", 0.0, 0.0, 0.1115], ["Ga", 0.1667, 0.3333, 0.1115], ["Ga", 0.3333, 0.6667, 0.1115], ["Ga", 0.3333, 0.1667, 0.1115], ["Ga", 0.5, 0.5, 0.1115], ["Ga", 0.6667, 0.8333, 0.1115], ["Ga", 0.5, 0.0, 0.1115], ["Ga", 0.6667, 0.3333, 0.1115], ["Ga", 0.8333, 0.6667, 0.1115], ["Ga", 0.8333, 0.1667, 0.1115], ["N", 0.1667, 0.6667, 0.1252], ["N", 0.3333, 1.0, 0.1252], ["N", 0.1667, 0.1667, 0.1252], ["N", 0.3333, 0.5, 0.1252], ["N", 0.5, 0.8333, 0.1252], ["N", 0.5, 0.3333, 0.1252], ["N", 0.6667, 0.6667, 0.1252], ["N", 0.8333, 1.0, 0.1252], ["N", 0.6667, 0.1667, 0.1252], ["N", 0.8333, 0.5, 0.1252], ["N", 0.0, 0.8333, 0.1252], ["N", 1.0, 0.3333, 0.1252], ["Ga", 0.1667, 0.6667, 0.1672], ["Ga", 0.3333, 1.0, 0.1672], ["Ga", 0.1667, 0.1667, 0.1672], ["Ga", 0.3333, 0.5, 0.1672], ["Ga", 0.5, 0.8333, 0.1672], ["Ga", 0.5, 0.3333, 0.1672], ["Ga", 0.6667, 0.6667, 0.1672], ["Ga", 0.8333, 1.0, 0.1672], ["Ga", 0.6667, 0.1667, 0.1672], ["Ga", 0.8333, 0.5, 0.1672], ["Ga", 0.0, 0.8333, 0.1672], ["Ga", 1.0, 0.3333, 0.1672], ["N", 0.0, 0.5, 0.1809], ["N", 0.1667, 0.8333, 0.1809], ["N", 0.0, 0.0, 0.1809], ["N", 0.1667, 0.3333, 0.1809], ["N", 0.3333, 0.6667, 0.1809], ["N", 0.3333, 0.1667, 0.1809], ["N", 0.5, 0.5, 0.1809], ["N", 0.6667, 0.8333, 0.1809], ["N", 0.5, 0.0, 0.1809], ["N", 0.6667, 0.3333, 0.1809], ["N", 0.8333, 0.6667, 0.1809], ["N", 0.8333, 0.1667, 0.1809], ["Ga", 0.0, 0.5, 0.2229], ["Ga", 0.1667, 0.8333, 0.2229], ["Ga", 0.0, 0.0, 0.2229], ["Ga", 0.1667, 0.3333, 0.2229], ["Ga", 0.3333, 0.6667, 0.2229], ["Ga", 0.3333, 0.1667, 0.2229], ["Ga", 0.5, 0.5, 0.2229], ["Ga", 0.6667, 0.8333, 0.2229], ["Ga", 0.5, 0.0, 0.2229], ["Ga", 0.6667, 0.3333, 0.2229], ["Ga", 0.8333, 0.6667, 0.2229], ["Ga", 0.8333, 0.1667, 0.2229], ["N", 0.1667, 0.6667, 0.2367], ["N", 0.3333, 1.0, 0.2367], ["N", 0.1667, 0.1667, 0.2367], ["N", 0.3333, 0.5, 0.2367], ["N", 0.5, 0.8333, 0.2367], ["N", 0.5, 0.3333, 0.2367], ["N", 0.6667, 0.6667, 0.2367], ["N", 0.8333, 1.0, 0.2367], ["N", 0.6667, 0.1667, 0.2367], ["N", 0.8333, 0.5, 0.2367], ["N", 0.0, 0.8333, 0.2367], ["N", 1.0, 0.3333, 0.2367], ["H", 0.3333, 1.0, 0.2586], ["H", 0.1667, 0.1667, 0.2586], ["H", 0.3333, 0.5, 0.2586], ["H", 0.5, 0.8333, 0.2586], ["H", 0.6667, 0.6667, 0.2586], ["H", 0.6667, 0.1667, 0.2586], ["H", 0.8333, 0.5, 0.2586], ["H", 0.0, 0.8333, 0.2586], ["H", 1.0, 0.3333, 0.2586], ["Si", 0.647, 0.8432, 0.6991], ["O", 0.9236, 0.208, 0.8565], ["O", 0.3221, 0.3153, 0.9055], ["O", 0.6898, 0.8511, 0.6366], ["N", 0.5838, 0.6376, 0.7743], ["Mg", 0.4808, 0.7935, 0.8797], ["Si", 0.7048, 0.2952, 0.7628], ["O", 0.3961, 0.778, 0.8405], ["N", 0.0585, 0.5023, 0.8205], ["O", 0.5463, 0.1661, 0.6936], ["O", 0.2372, 0.4548, 0.6928], ["Mg", 0.1713, 0.1592, 0.6619], ["N", 0.1569, 0.0772, 0.8501], ["Mg", 0.9626, 0.0217, 0.7882], ["O", 0.1688, 0.9489, 0.9037], ["O", 0.5021, 0.8381, 0.7782], ["Mg", 0.3347, 0.833, 0.9438], ["N", 0.1418, 0.8102, 0.6429], ["O", 0.7612, 0.4011, 0.7332], ["Mg", 0.79, 0.0292, 0.875], ["O", 0.4336, 0.6204, 0.9028], ["O", 0.4489, 0.3608, 0.7308], ["N", 0.5983, 0.9651, 0.7017], ["Mg", 0.2556, 0.4393, 0.8901], ["Mg", 0.1485, 0.4886, 0.9445], ["N", 0.5746, 0.1248, 0.751], ["Mg", 0.3927, 0.9531, 0.7729], ["O", 0.8098, 0.9333, 0.6846], ["O", 0.1613, 0.327, 0.961], ["O", 0.3215, 0.6603, 0.96], ["O", 0.2751, 0.4303, 0.8489], ["O", 0.6655, 0.8375, 0.9573], ["Mg", 0.204, 0.3539, 0.7851], ["Mg", 0.3377, 0.1798, 0.8805], ["O", 0.3202, 0.6803, 0.6397], ["Mg", 0.8544, 0.609, 0.7209], ["Mg", 0.2539, 0.7295, 0.7294], ["Mg", 0.0301, 0.8703, 0.8368], ["Si", 0.6242, 0.1598, 0.8907], ["O", 0.356, 0.3278, 0.7969], ["Si", 0.756, 0.7733, 0.8438], ["Mg", 0.5909, 0.3424, 0.711], ["Mg", 0.4522, 0.8412, 0.6673], ["O", 0.9701, 0.69, 0.811], ["O", 0.8377, 0.1616, 0.9592], ["O", 0.244, 0.7383, 0.6852], ["O", 0.1617, 0.0712, 0.6992], ["O", 0.9939, 0.7794, 0.6995], ["Mg", 0.4509, 0.4532, 0.8313], ["Mg", 0.1736, 0.9958, 0.9453], ["O", 0.6714, 0.5994, 0.8362], ["Mg", 0.5083, 0.5619, 0.7172], ["Si", 0.2197, 0.4803, 0.7276], ["Si", 0.7337, 0.765, 0.7579], ["Mg", 0.8447, 0.8677, 0.9426], ["Mg", 0.9615, 0.7935, 0.6591], ["N", 0.6562, 0.3504, 0.6443], ["O", 0.5109, 0.0099, 0.6428], ["O", 0.1754, 0.3282, 0.6433], ["Mg", 0.864, 0.6346, 0.8867], ["Si", 0.4452, 0.67, 0.7701], ["O", 0.8988, 0.0134, 0.9097], ["N", 0.5062, 0.5009, 0.9551], ["O", 0.8958, 0.2758, 0.6926], ["O", 0.6787, 0.757, 0.7234], ["Mg", 0.3678, 0.5362, 0.6604], ["O", 0.6823, 0.5062, 0.9012], ["Mg", 0.1025, 0.2294, 0.8426], ["Mg", 0.5043, 0.4906, 0.9062], ["Si", 0.1768, 0.6854, 0.6535], ["Mg", 0.6875, 0.5074, 0.9448], ["Mg", 0.8924, 0.2543, 0.8145], ["Mg", 0.3171, 0.1671, 0.8209], ["Mg", 0.9901, 0.9262, 0.7242], ["Mg", 0.0051, 0.671, 0.9493], ["O", 0.6649, 0.5208, 0.6896], ["O", 0.4871, 0.1608, 0.903], ["O", 0.3501, 0.942, 0.722], ["Mg", 0.6609, 0.4063, 0.8614], ["O", 0.3875, 0.039, 0.8101], ["O", 0.8418, 0.6913, 0.9586], ["N", 0.3797, 0.6262, 0.7361], ["N", 0.8568, 0.7186, 0.7562], ["Si", 0.0101, 0.6069, 0.8363], ["O", 0.0518, 0.5245, 0.6447], ["Mg", 0.9217, 0.3514, 0.73], ["O", 0.3102, 0.5679, 0.791], ["O", 0.3308, 0.1621, 0.9612], ["O", 0.517, 0.5035, 0.6419], ["O", 0.9765, 0.985, 0.6415], ["N", 0.9887, 0.4959, 0.9608], ["O", 0.0168, 0.0127, 0.9601], ["N", 0.1239, 0.7628, 0.856], ["Mg", 0.5866, 0.1864, 0.8183], ["Mg", 0.3246, 0.3238, 0.9472], ["Mg", 0.8281, 0.3268, 0.9461], ["O", 0.7959, 0.9352, 0.7626], ["O", 0.882, 0.7989, 0.8681], ["O", 0.0369, 0.2091, 0.8024], ["Mg", 0.6688, 0.0075, 0.9403], ["Si", 0.5192, 0.0466, 0.7186], ["O", 0.6649, 0.3343, 0.9611], ["Mg", 0.7219, 0.1598, 0.6748], ["O", 0.6184, 0.0085, 0.8962], ["Mg", 0.1241, 0.5811, 0.7796], ["N", 0.664, 0.8431, 0.8552], ["O", 0.0776, 0.3799, 0.9085], ["Mg", 0.0576, 0.3738, 0.6699], ["O", 0.8372, 0.2658, 0.7676], ["Si", 0.8264, 0.9767, 0.6507], ["O", 0.4659, 0.3019, 0.8491], ["Si", 0.1626, 0.7998, 0.892], ["O", 0.6895, 0.0851, 0.8096], ["O", 0.6521, 0.2165, 0.8581], ["Si", 0.6597, 0.4997, 0.6546], ["O", 0.1013, 0.0114, 0.7603], ["O", 0.798, 0.6421, 0.6407], ["N", 0.6602, 0.3676, 0.7895], ["Mg", 0.0517, 0.8135, 0.7736], ["Mg", 0.2416, 0.1938, 0.7346], ["Mg", 0.2007, 0.9073, 0.6922], ["N", 0.5031, 0.0008, 0.9581], ["Mg", 0.6972, 0.0419, 0.7693], ["O", 0.1838, 0.3319, 0.7434], ["Mg", 0.0018, 0.1819, 0.9369], ["O", 0.0255, 0.6807, 0.9089], ["O", 0.8771, 0.5089, 0.8586], ["O", 0.3062, 0.8056, 0.9016], ["O", 0.7685, 0.2718, 0.9071], ["O", 0.8339, 0.1247, 0.6423], ["Mg", 0.0285, 0.9873, 0.8852], ["Mg", 0.7707, 0.5939, 0.7972], ["Mg", 0.4986, 0.1688, 0.9452], ["Mg", 0.4832, 0.1656, 0.6546], ["Mg", 0.5104, 0.4081, 0.7712], ["Mg", 0.9319, 0.3574, 0.8802], ["O", 0.3158, 0.1519, 0.6409], ["O", 0.524, 0.7113, 0.6811], ["O", 0.173, 0.8363, 0.9621], ["O", 0.8626, 0.8574, 0.816], ["Mg", 0.2621, 0.5823, 0.8314], ["N", 0.0985, 0.5257, 0.7363], ["Mg", 0.305, 0.8804, 0.8353], ["Mg", 0.4883, 0.668, 0.9441], ["Mg", 0.5801, 0.8871, 0.821], ["O", 0.2081, 0.7821, 0.7694]]}, "definitions": "The barrier for holes is the channel's valence edge less the insulator's, and that for electrons is the insulator's conduction edge less the channel's. By our own rule, the glass's valence edge passes over one filled level for every 20 anions, which in oxides usually puts it 0.2 to 0.7 eV under the highest, and with nitrogen can put it further. Its conduction edge passes over up to as many empty levels that are spread over fewer than ten atoms.", "run_times": ["r²SCAN and HSE06 on the channel's crystal (4 atoms): 11 s on 16 vCPUs (Intel Xeon).", "melt, quench and vibrations of the glass with PET-MAD, 6 runs (134 atoms): 1,095 to 1,670 s each on 4 vCPUs (Intel Xeon).", "r²SCAN relaxation of the glass in the DFT code, 6 runs (134 atoms): 159 to 777 s each on 16 vCPUs (AMD EPYC, Intel Xeon).", "levels of the glass in the DFT code, once with HSE06 and twice with dielectric-dependent PBE0, 6 runs (134 atoms): 255 to 763 s each on 16 vCPUs (AMD EPYC, Intel Xeon).", "melt and quench of the insulator on the channel with PET-MAD, 10 runs (314 atoms): 781 to 4,268 s each on 16 vCPUs (AMD EPYC, Intel Xeon).", "r²SCAN relaxation of the stack in the DFT code, 10 runs (404 atoms): 307 to 988 s each on 16 vCPUs (AMD EPYC, Intel Xeon)."]}